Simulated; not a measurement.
{"formula": "C8H18MnN16O6", "space_group": "P-1", "property": "orbital make-up of the electronic states", "method": {"name": "r²SCAN+rVV10, with Löwdin's projections of the states", "program": "our DFT code", "known_error": "In our tests on 61 crystals, our DFT code and VASP agreed within 0.05 eV on a centre and 1 point on a share nine times in ten, but another choice of orbitals often changes a share by 10 to 60% of itself, and typically moves a centre by 0.1 eV, or by 0.3 for an early metal's d and 0.7 for a metal's p."}, "notes": ["Our DFT code projects the states on free atoms' orbitals, made orthogonal by Löwdin's method, and our own script averages over energy, so counts and shares are approximate.", "A shell's centre is the mean energy of the middle 80% of its filled states, over all its element's atoms, and its marks are the means around their 10% and 90% points. Its count includes its share of the bonds, so a formally empty shell has one too.", "What a shell has below the lowest energy that is counted, as in the 2s bands of N, O and F, is left out, so its count can be short.", "Energies are from the valence-band top, and states are counted down to −12 eV. A shell may have gaps between its marks, so its centre is a mean and needn't be a level. Weight in a distant band can pull a mark far out, and the centre too.", "The shares of the highest filled and the lowest empty state are means over any states that are degenerate with them. Those within 0.3 eV can differ, since a flatter band nearby can outweigh that state.", "The rest of the states lies in shells that aren't named, such as most elements' outer s, or in no orbital, as between the atoms. Most metals' empty p shells aren't projected on, so their neighbours' counts and shares take in part of that weight.", "The remaining notes are on the crystal's structure and ground state.", "Without a U, the gap in r²SCAN+rVV10 of a compound with moments on an open d shell can be several times too narrow.", "r²SCAN+rVV10 can choose the wrong magnetic order, or give one to a crystal that really has none."], "caution": "The crystal's structure or ground state is in some doubt; see the notes after the results.", "structure": {"cell": {"a": 6.159, "b": 6.675, "c": 12.06, "alpha": 84.2, "beta": 89.96, "gamma": 66.97}, "sites": [["Mn", "1a", 0, 0, 0], ["C", "2i", 0.281, 0.189, 0.6988], ["C", "2i", 0.3907, 0.7367, 0.5571], ["C", "2i", 0.432, 0.2476, 0.5165], ["C", "2i", 0.4625, 0.2058, 0.628], ["O", "2i", 0.0245, 0.7168, 0.9176], ["O", "2i", 0.3525, 0.3903, 0.1187], ["O", "2i", 0.373, 0.8023, 0.045], ["N", "2i", 0.0428, 0.8209, 0.244], ["N", "2i", 0.0642, 0.728, 0.6221], ["N", "2i", 0.0637, 0.2115, 0.6649], ["N", "2i", 0.1032, 0.1384, 0.8425], ["N", "2i", 0.1722, 0.7541, 0.5293], ["N", "2i", 0.2127, 0.6957, 0.7045], ["N", "2i", 0.3082, 0.1434, 0.8098], ["N", "2i", 0.4168, 0.6997, 0.6682], ["H", "2i", 0.0988, 0.7018, 0.8451], ["H", "2i", 0.107, 0.3303, 0.0899], ["H", "2i", 0.0826, 0.7697, 0.4504], ["H", "2i", 0.2673, 0.2718, 0.4738], ["H", "2i", 0.334, 0.5422, 0.0997], ["H", "2i", 0.4083, 0.3531, 0.1972], ["H", "2i", 0.3725, 0.8196, 0.3288], ["H", "2i", 0.4754, 0.8358, 0.0972], ["H", "2i", 0.4707, 0.744, 0.9813]], "relaxed_in": "r²SCAN+rVV10", "starting_structure": "a measured one from the Crystallography Open Database"}, "values": {"filled_shells": {"Mn 3d": {"electrons_per_atom": 5.2, "centre_eV": -1.66, "lower_mark_eV": -4.9, "upper_mark_eV": -0.1}, "C 2p": {"electrons_per_atom": 2.3, "centre_eV": -6.11, "lower_mark_eV": -9.5, "upper_mark_eV": -2.5}, "O 2p": {"electrons_per_atom": 5.0, "centre_eV": -5.63, "lower_mark_eV": -9.1, "upper_mark_eV": -3.1}, "N 2p": {"electrons_per_atom": 2.9, "centre_eV": -5.16, "lower_mark_eV": -9.6, "upper_mark_eV": -2.9}, "H 1s": {"electrons_per_atom": 0.4, "centre_eV": -8.11, "lower_mark_eV": -9.9, "upper_mark_eV": -5.3}}, "shares_within_0.3_eV_of_the_valence_band_top_percent": {"Mn 3d": 69, "O 2p": 15, "N 2p": 8, "C 2p": 1, "the rest": 7}, "shares_within_0.3_eV_of_the_conduction_band_bottom_percent": {"C 2p": 54, "N 2p": 42, "the rest": 3}, "shares_of_the_highest_filled_state_percent": {"Mn 3d": 66, "N 2p": 14, "O 2p": 8, "C 2p": 1, "the rest": 10}, "shares_of_the_lowest_empty_state_percent": {"C 2p": 55, "N 2p": 41, "Mn 3d": 1, "the rest": 3}, "other_spins_edge_below_the_valence_band_top_eV": 1.39, "other_spins_edge_above_the_conduction_band_bottom_eV": 0.01, "top_and_bottom_have_opposite_spins": true}, "ground_state": {"method": "r²SCAN+rVV10", "program": "our DFT code", "energy_above_hull_meV_per_atom": 234, "magnetic_order": "ferromagnetic", "kind_of_order_is_decided_in_this_method": false}, "notes_on_the_results": {"notes": ["The remaining notes are on the crystal's structure and ground state.", "Its volume ends 6% smaller than in the measured structure from which it began. The calculation leaves out thermal and zero-point expansion.", "The magnetic order is undecided, since the lowest states are too close to rank with confidence."]}, "run_times": {"this_property": ["Our DFT code, r²SCAN+rVV10 single point with density of states (49 atoms, 60 k-points, 450-point k-mesh for the density of states, spin-polarised): 3.6 min on 16 vCPUs (AMD EPYC)."]}}